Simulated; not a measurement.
{"formula": "CoO2", "space_group": "Pnma", "property": "band gap", "method": {"name": "HSE06, without phonons or spin–orbit coupling", "program": "dft", "known_error": "In our tests on 44 magnetic insulators of 3d metals, HSE06 missed the measured gap, mostly an edge of absorption, by 0.7 eV on average, and was usually too wide."}, "notes": ["HSE06's band edges were sought on its k-mesh, at points where the ground state's bands lie at or near their edges, and where its own levels pointed to a narrower gap. So a place that symmetry doesn't fix is usually taken from those bands, and is only rough.", "Coordinates of k are in the reciprocal axes of the conventional cell.", "The remaining notes are on the crystal's structure and ground state.", "r²SCAN+U can choose the wrong magnetic order, or give one to a crystal that really has none."], "caution": "The crystal's structure or ground state is in some doubt; see the notes after the results.", "values": {"band_gap_eV": 1.66, "gap_type": "indirect", "valence_top_at": "near k = (0, 0.17, 0)", "conduction_bottom_at": "near k = (0.01, 0.28, 0.04)", "least_direct_gap_eV": 1.79, "least_direct_gap_at": "near k = (0, 0.22, 0)", "sizes_of_the_largest_moments_within_atomic_spheres_μB": {"Co": 0.86, "O": 0.13}}, "structure": {"cell": {"a": 8.225, "b": 2.835, "c": 9.845}, "sites": [["Co", "4c", 0.0567, 0.25, 0.1149], ["Co", "4c", 0.0836, 0.25, 0.6027], ["O", "4c", 0.0829, 0.25, 0.9297], ["O", "4c", 0.3014, 0.25, 0.6474], ["O", "4c", 0.3843, 0.25, 0.9809], ["O", "4c", 0.4715, 0.25, 0.2142]], "relaxed_in": "r²SCAN+U (U = 2.3 eV on Co)", "starting_structure": "a calculated one from the Materials Project"}, "ground_state": {"method": "r²SCAN+U", "program": "dft", "energy_above_hull_meV_per_atom": 180, "band_gap_eV": 0.64, "magnetic_order": "antiferromagnetic"}, "notes_on_the_results": {"notes": ["At their nearest, the two edges' k-points lie 0.25 Å⁻¹ apart.", "The remaining notes are on the crystal's structure and ground state.", "Another structure of this formula, one from our own calculations in space group Pnnm, lies 52 meV per atom below the crystal.", "Another structure of this formula, in space group C2/m, lies 29 meV per atom below the crystal."]}, "run_times": {"this_property": ["HSE06 single point with band energies (24 atoms, 48 k-points, bands at 7 k-points, spin-polarised): 3.8 min on 16 vCPUs (Intel Xeon)."]}}